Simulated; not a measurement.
{"formula": "CeAc2NiO6", "space_group": "C2/m", "property": "altermagnetism and spin splitting", "method": {"name": "r²SCAN+U (U = 1 eV on Ce and 2.4 eV on Ni)", "program": "dft", "known_error": "Its classing of a given order agreed with a second analysis for all 137 antiferromagnets in our tests, so it is as sure as the calculated order and structure."}, "notes": ["The values leave out spin–orbit coupling.", "The remaining notes are on the crystal's structure and ground state.", "In our tests on oxides of divalent Mn or Ni, the gap in r²SCAN with a U was mostly too narrow, by up to 1.8 eV.", "r²SCAN+U can choose the wrong magnetic order, or give one to a crystal that really has none."], "structure": {"cell": {"a": 10.181, "b": 5.833, "c": 5.994, "beta": 123.82}, "sites": [["Ce", "2a", 0, 0, 0], ["Ni", "2d", 0, 0.5, 0.5], ["Ac", "4i", 0.2435, 0, 0.7257], ["O", "4i", 0.2555, 0, 0.1539], ["O", "8j", 0.0594, 0.2544, 0.3204]], "relaxed_in": "r²SCAN+U (U = 1 eV on Ce and 2.4 eV on Ni)", "starting_structure": "a calculated one from the Alexandria database"}, "values": {"is_altermagnet": false, "largest_spin_moment_within_a_sphere_μB": 1.69}, "ground_state": {"method": "r²SCAN+U", "program": "dft", "energy_above_hull_meV_per_atom": 92, "magnetic_order": "antiferromagnetic"}, "notes_on_the_results": {"notes": ["In the calculated order, spins are parallel out to 5.83 Å, and opposed in all of the Ni–Ni pairs at 5.87 Å and in none at 5.99 Å. The real crystal's pattern can be another.", "It isn't an altermagnet, since a translation takes one spin's atoms to the other's, which makes the two spins' bands the same at every k-point. None of the orders that were searched is one."]}}